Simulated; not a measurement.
{"formula": "Sc4Co2CuGa", "space_group": "R-3m", "property": "plasma frequency and Fermi velocity", "method": {"name": "r²SCAN", "program": "The DFT code and BoltzTraP2 26.3.1", "known_error": "In our tests on 28 metals, its plasma frequencies missed the measured ones by 13% in the median and were mostly too high, most of all in the magnets Fe and FeSn, at 1.7 and 2.6 times the measured."}, "notes": ["BoltzTraP2 interpolated the bands from 396 irreducible k-points. The sums over the Fermi surface are at 300 K, without spin–orbit coupling. The plasma frequency is Drude's, unscreened. All electrons are taken to have one mean free path λ, which isn't calculated. Correlations that make electrons heavier are left out.", "These are the figures of the magnetic order that is given, and can change much with that order.", "The remaining notes are on the crystal's structure and ground state.", "r²SCAN puts the magnetic metals Cr, Fe and Co too low in energy beside many of their compounds, so one that has been made can seem unstable, most of all where that element is among its competing phases.", "r²SCAN can give a metal moments that are too large, or that the real one lacks, and can choose the wrong order."], "values": {"plasma_frequency_eV": 3.72, "rms_fermi_velocity_1e5_m_per_s": 4.44, "resistivity_times_mean_free_path_1e-16_ohm_m2": 17.0, "lowest_plasma_frequency_eV": 3.42, "highest_plasma_frequency_eV": 3.86, "resistivity_times_mean_free_path_along_best_axis_1e-16_ohm_m2": 15.7, "resistivity_times_mean_free_path_along_worst_axis_1e-16_ohm_m2": 20.7, "spin_polarisation_of_current_percent": 45}, "structure": {"cell": {"a": 4.565, "c": 22.416}, "sites": [["Sc", "6c", 0, 0, 0.1227], ["Sc", "6c", 0, 0, 0.3732], ["Co", "6c", 0, 0, 0.2483], ["Cu", "3a", 0, 0, 0], ["Ga", "3b", 0, 0, 0.5]], "relaxed_in": "r²SCAN", "starting_structure": "a calculated one from the Alexandria database"}, "ground_state": {"method": "r²SCAN", "program": "dft", "energy_above_hull_meV_per_atom": 29, "magnetic_order": "ferromagnetic"}, "notes_on_the_results": {"notes": ["The plasma frequency is 3.86 eV in the ab plane and 3.42 along c, with a root mean square of 3.72.", "The resistivity times λ is 15.7 × 10⁻¹⁶ Ω m² in the ab plane and 20.7 along c, with a harmonic mean of 17.0.", "The mean plasma frequency is 3.17 eV for the majority spin and 1.94 eV for the minority spin, which add in squares. In these sums the two spins have 0.23 and 0.22 states per eV and atom, with root-mean-square velocities of 5.34 and 3.29 × 10⁵ m/s. With one relaxation time, the current's spin polarisation is 45%, in favour of the majority spin."]}, "run_times": {"this_property": ["r²SCAN single point with band energies, 5 runs (8 atoms, 864 k-points, spin-polarised): from 15 s (bands at 58 k-points) to 28 s (bands at 396 k-points) on 16 vCPUs (AMD EPYC), summing to 1.8 min.", "BoltzTraP2, band interpolation and Boltzmann transport, 3 runs (8 atoms, 10 bands): from 5 s (58 irreducible k-points) to 6 s (396 irreducible k-points) on 4 vCPUs (AMD EPYC), summing to 16 s.", "Together these used 29 vCPU-minutes."]}}